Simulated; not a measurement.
{"formula": "RbK2TcO4", "space_group": "I-42m", "property": "relaxed structure and formation energy", "method": {"name": "r²SCAN", "program": "dft", "known_error": "On oxides and halides in our tests, it missed measured formation enthalpies by 0.07 eV per atom and volumes by 1% on average. Its competing phases and elements may have used any of our builds. Put on one zero, their energies agreed within 0.13 meV per atom in nine of ten, but about one magnetic run in fifty ended in another state."}, "notes": ["The hull is built from a list of measured and predicted phases of these elements, in the same method. Most of those were relaxed by a learned potential and then loosely by DFT, which in a few left the potential's cell as it was.", "In our tests the cohesive energies of 22 transition metals missed by 0.4 eV per atom on average, and a compound carries its elements' errors in proportion.", "The density takes Tc's mass number as 98.", "The formation energy is relative to bcc Rb, bcc K, hcp Tc and O₂ molecules.", "Our list of phases has no other structure of this formula, so none was compared.", "Technetium has no stable isotope, so this crystal is radioactive."], "structure": {"cell": {"a": 6.339, "c": 7.641}, "sites": [["Rb", "2a", 0, 0, 0], ["K", "4d", 0, 0.5, 0.25], ["Tc", "2b", 0, 0, 0.5], ["O", "8i", 0.1903, 0.1903, 0.4208]], "relaxed_in": "r²SCAN", "before_relaxation": {"source": "a calculated one from the Alexandria database", "space_group": "I-42m", "cell": {"a": 6.395, "c": 7.991}, "sites": [["Rb", "2a", 0, 0, 0], ["K", "4d", 0, 0.5, 0.25], ["Tc", "2b", 0, 0, 0.5], ["O", "8i", 0.1906, 0.1906, 0.4208]]}}, "values": {"formation_energy_eV_per_atom": -1.711, "energy_above_hull_meV_per_atom": 10, "cohesive_energy_eV_per_atom": 4.22, "band_gap_eV": 0.93, "gap_is_direct": false, "least_direct_gap_eV": 1.23, "density_g_per_cm3": 3.52, "volume_Å3_per_atom": 19.19, "magnetic_order": "none", "dimensions_of_bonding": 3, "is_polar": false, "nearest_neighbours_Å": {"Tc–O": 1.81, "K–O": 2.65, "Rb–O": 2.84}, "neighbours": {"Rb": "8 O (4 at 2.84 and 4 at 3.64 Å)", "K": "8 O (4 at 2.65 and 4 at 3.41 Å)", "Tc": "4 O at 1.81 Å [TcO₄, with angles of 96 and 141°]", "O": "1 Tc at 1.81 Å, 4 K (2 at 2.65 and 2 at 3.41 Å) and 2 Rb at 2.84 and 3.64 Å"}, "shortest_distances_of_other_pairs_Å": {"Rb–K": 3.7, "K–Tc": 3.7, "Rb–Tc": 3.82, "K–K": 3.82}, "lowest_mixture_of_other_formulas": [{"formula": "Rb6Tc2O9", "space_group": "C2/c", "share_of_atoms": 0.354, "formation_energy_eV_per_atom": -1.781, "structure_is_by_analogy": true}, {"formula": "K5Tc2O6", "space_group": "C2/c", "share_of_atoms": 0.325, "formation_energy_eV_per_atom": -1.645, "structure_is_by_analogy": true}, {"formula": "K4TcO5", "space_group": "I4", "share_of_atoms": 0.292, "formation_energy_eV_per_atom": -1.722, "structure_is_from": "Alexandria"}, {"formula": "K2TcO4", "space_group": "C2/m", "share_of_atoms": 0.029, "formation_energy_eV_per_atom": -1.853, "structure_is_by_analogy": true}], "energy_above_that_mixture_meV_per_atom": 10}, "notes_on_the_results": {"notes": ["DFT reaches this structure both by itself and after a learned potential has taken the relaxation's first steps. No distortion of lower symmetry was looked for, except any that an order of spins or orbitals brings, so the crystal may be unstable against one.", "No moments survive from a start with parallel spins.", "The band gap is indirect, from Γ to the zone-boundary point k = (0, 0, 1). The least direct gap lies at a point near k = (0, 0, 0.22). Here k is in the reciprocal axes of the conventional cell.", "At its size, the gap in r²SCAN is typically 20 to 40% too narrow, by our tests, and can be under half the real one."]}, "run_times": {"relaxation_and_ground_state": ["The learned potential PET-MAD, first guess at the structure, which DFT may not use (8 atoms): 11 s on 4 vCPUs (AMD EPYC).", "r²SCAN single point, 4 runs (8 atoms): from 11 s (4×4×4 k-mesh, spin-polarised) to 18 s (360 k-points) on 4 vCPUs (Intel Xeon), summing to 53 s.", "r²SCAN relaxation, 2 runs (8 atoms, 6 steps): 15 s (75 k-points) and 16 s (5×5×5 k-mesh) on 4 vCPUs (Intel Xeon).", "r²SCAN single point with band energies, 3 runs (8 atoms, 144 k-points): from 9 s (bands at 18 k-points) to 27 s (bands at 95 k-points) on 4 vCPUs (Intel Xeon), summing to 48 s.", "Together these used 9.5 vCPU-minutes."]}}